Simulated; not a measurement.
{"formula": "Cs5KBi2", "space_group": "P-6m2", "property": "band gap", "method": {"name": "HSE06, without phonons or spin–orbit coupling, but for the values that name the coupling", "program": "dft", "known_error": "In our tests on 27 semiconductors to which it gave under 1 eV, HSE06 missed the measured gap by 0.2 eV on average."}, "notes": ["The change that spin–orbit coupling makes to the gap is from HSE06 made self-consistent with it.", "In our tests on 16 gaps under 4 eV, HSE06 with the coupling was 0.2 eV narrower than measured on average, and it can be 1 eV narrower in an ionic crystal."], "caution": "Some of these results are doubtful; see the notes after them.", "structure": {"cell": {"a": 6.49, "c": 11.88}, "sites": [["Cs", "1a", 0, 0, 0], ["Cs", "2h", "1/3", "2/3", 0.3337], ["Cs", "2i", "2/3", "1/3", 0.1647], ["K", "1b", 0, 0, 0.5], ["Bi", "1c", "1/3", "2/3", 0], ["Bi", "1f", "2/3", "1/3", 0.5]], "relaxed_in": "r²SCAN+rVV10", "starting_structure": "a calculated one from the Open Quantum Materials Database"}, "values": {"band_gap_eV": 0.27, "gap_type": "indirect", "valence_top_at": "H", "conduction_bottom_at": "Γ", "least_direct_gap_eV": 0.6, "least_direct_gap_at": "Γ", "band_gap_with_spin_orbit_eV": 0.0}, "ground_state": {"method": "r²SCAN+rVV10", "program": "dft", "energy_above_hull_meV_per_atom": 24, "band_gap_eV": 0.07, "band_gap_with_spin_orbit_eV": 0.0, "magnetic_order": "none"}, "notes_on_the_results": {"notes": ["With the coupling, any gap is under 0.05 eV.", "The remaining notes are on the crystal's structure and ground state.", "Spin–orbit coupling takes the ground state's density of states at the Fermi level from 0.00 to 0.17 per eV per atom."]}, "run_times": {"this_property": ["HSE06 single point with band energies, 6 runs (8 atoms): from 10 s (18 k-points, bands at 2 k-points) to 52 s (75 k-points, bands at 3 k-points) on 16 vCPUs, summing to 2.4 min.", "HSE06+SOC single point with band energies (8 atoms, 32 k-points, bands at 1 k-point): 1.7 min on 32 vCPUs (Intel Xeon).", "Together these used 94 vCPU-minutes."]}}